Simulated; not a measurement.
{"formula": "BaSrTa2O7", "space_group": "Immm", "property": "large polarons", "method": {"name": "r²SCAN, by Fröhlich's model and Feynman's solution of it, from the band masses, the Born charges and the vibrations at Γ", "program": "dft", "known_error": "In our tests on six simple semiconductors and halides, the electrons' coupling lay within 20% of the value that follows from measurements in five (listed by Devreese, arXiv:cond-mat/0004497) and was half of it in CuCl (whose measured phonon we took from memory), and holes, edges of d or f bands and compounds of Pb, Bi or Po weren't tested."}, "notes": ["Spin–orbit coupling is left out. Where an edge is made of the levels of Ta, other than s levels, it can change that carrier's mass severalfold, and the other values change with the mass.", "Masses are in electron masses, at the polar phonons' energy from each band edge, and α is the Fröhlich coupling. The model leaves out short-range forces, which can trap a carrier whatever its α.", "Here k is in the reciprocal vectors of the cell that is given.", "The remaining notes are on the crystal's structure and ground state.", "The gap in r²SCAN is typically 20 to 30% too narrow, by our tests."], "values": {"electron_frohlich_coupling": 2.74, "electron_polaron_binding_meV": 191, "electron_polaron_mass_m_e": 1.3, "hole_frohlich_coupling": null, "hole_polaron_binding_meV": null, "hole_polaron_mass_m_e": null, "mean_longitudinal_polar_phonon_meV": 70}, "structure": {"cell": {"a": 3.993, "b": 7.838, "c": 20.294}, "sites": [["Ba", "4i", 0, 0, 0.2378], ["Sr", "2a", 0, 0, 0], ["Sr", "2d", 0.5, 0, 0.5], ["Ta", "8l", 0, 0.2519, 0.3972], ["O", "4h", 0, 0.2129, 0.5], ["O", "4i", 0, 0, 0.3877], ["O", "4j", 0.5, 0, 0.0795], ["O", "8l", 0, 0.2464, 0.0924], ["O", "8l", 0, 0.2964, 0.3072]], "relaxed_in": "r²SCAN", "starting_structure": "a measured one from the Crystallography Open Database"}, "ground_state": {"method": "r²SCAN", "program": "dft", "energy_above_hull_meV_per_atom": 0, "magnetic_order": "none"}, "notes_on_the_results": {"notes": ["ε∞ is 4.28 and ε₀ is 47.7, and 1/ε∞ − 1/ε₀, as a mean over directions, is 0.211. The longitudinal polar modes that screen most lie between 39 and 100 meV.", "Electrons, at the zone-boundary point k = (0, 0, 1): the conductivity mass is 0.51, and α uses ⟨√m⟩² = 0.79. Summed over the polar modes, α is 2.74, and with a mean phonon of 67 meV the length √(ħ/2mω) is 8.5 Å. The polaron is bound by 191 meV, and its mass is 1.3. With the band's anisotropy, the coupling adds to the polaron's mass, to first order, as α = 4.02 would in a round band. By direction and band, the masses run from about 0.32 to 280 or more, so one mass stands for them only roughly. The band is no ellipsoid, and by a rough estimate its warping could change the polaron's mass by a tenth to a fifth.", "Holes, at the zone-boundary point k = (0.5, 0, 0.5): the conductivity mass is 2.6, and α uses ⟨√m⟩² = 5.2. Summed over the polar modes, α is 6.96, and with a mean phonon of 68 meV the length √(ħ/2mω) is 3.3 Å. The polaron is bound by 549 meV, and its mass is 240. With the band's anisotropy, the coupling adds to the polaron's mass, to first order, as α = 13.17 would in a round band. By direction and band, the masses run from about 0.77 to 170 or more, so one mass stands for them only roughly. The polaron's binding and mass are unsure, since so strongly coupled a carrier may well trap itself and hop, which a large polaron's model doesn't describe. The conductivity mass and the polaron's mass are unsure, since they depend on how the band is interpolated and averaged between the calculated directions. None of these numbers for the holes counts as a value, since in some directions their band turns back short of the energy at which its mass is fitted, so that the fitted masses jump from one direction to the next.", "Each band within 0.12 eV of an edge is calculated out to 0.4 Å⁻¹ from it, and interpolated smoothly between the calculated directions. The conductivity mass is from the carriers' mean squared speed in those bands, by Boltzmann's weights. Their kT is set to two fifths of the phonons' energy, so that a parabolic band's current would be carried at that energy.", "For the coupling and the range of masses, a band is taken as a parabola in each direction, which understates α and the polaron's mass where it flattens further out. Where it doesn't reach the phonons' energy, the parabola is fitted where it comes nearest to that, and is rough. In the coupling, a split-off band counts by its Boltzmann factor at 300 K, or is left out if it's over 0.04 eV away and flat in some direction. A polaron's mass is the conductivity mass times the factor that Feynman's whole solution gives for the ellipsoid that best fits its band."]}, "run_times": {"this_property": ["r²SCAN DFPT Γ-point phonons, permittivity and Born charges with their ground state (22 atoms, 36 k-points, 36-point k-mesh for the density and further k-points of its own for the field's response): 45 s on 16 vCPUs (AMD EPYC).", "r²SCAN single point with band energies, 2 runs (22 atoms, 36 k-points): 12 s (bands at 56 k-points) and 17 s (bands at 105 k-points) on 16 vCPUs (AMD EPYC).", "r²SCAN single point with band energies (22 atoms, 36 k-points, bands at 169 k-points): 2.3 min on 4 vCPUs (Intel Xeon).", "Together these used 29 vCPU-minutes."]}}